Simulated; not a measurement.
{"formula": "Sr3Ta2VO9", "space_group": "P-3m1", "property": "infrared spectrum", "method": {"name": "r²SCAN+U (U = 1 eV on V), from the harmonic vibrations at Γ and the Born charges, with those charges from Berry phases, and with the electronic permittivity in HSE06", "program": "dft", "known_error": "In our tests of r²SCAN on 200 measured infrared and Raman lines of 41 crystals, half of the frequencies were within 1.6% and nine in ten within 7%, soft ones worst, but no intensity was compared with a measurement; none of those tests was on a magnet."}, "notes": ["In our tests HSE06's electronic permittivity was 5% below the measured one in MnO, and 7 to 25% below PBEsol+U's in four oxides.", "By symmetry, the optical modes are 4A1g + 5Eg, seen in Raman spectra alone; 7A2u + 9Eu, seen in infrared spectra alone; and 2A1u + A2g, seen in neither.", "Only a few kinds of bond are examined in naming a mode's motion, so it may also stretch others.", "The magnetic order has less symmetry than the atoms, and the modes are averaged over its domains, so any splitting that it causes is left out.", "The lines are at their harmonic, transverse frequencies. Stability away from Γ wasn't calculated. Intensities are areas, averaged over directions and for a mole of the formula as it's written. A relative one has the largest as 100, and is null where symmetry forbids the line. Brackets give the direction of the field that is absorbed. Only the main shares of the kinetic energy are given.", "The values leave out spin–orbit coupling.", "The remaining notes are on the crystal's structure and ground state.", "In our tests on oxides, the gap in r²SCAN with a U missed measured ones by 0.5 eV on average, and was about as often too wide as too narrow.", "r²SCAN+U can choose the wrong magnetic order, or give one to a crystal that really has none."], "caution": "Some of these results are doubtful; see the notes after them.", "structure": {"cell": {"a": 5.664, "c": 6.97}, "sites": [["Sr", "1a", 0, 0, 0], ["Sr", "2d", "1/3", "2/3", 0.3393], ["Ta", "2d", "1/3", "2/3", 0.8236], ["V", "1b", 0, 0, 0.5], ["O", "3e", 0.5, 0, 0], ["O", "6i", 0.1694, 0.8306, 0.6724]], "relaxed_in": "r²SCAN+U (U = 1 eV on V)", "starting_structure": "a calculated one from the Alexandria database"}, "values": {"infrared_active_lines": 16, "strongest_line_cm-1": 594, "its_intensity_km_per_mol": 3087, "total_intensity_km_per_mol": 16072, "highest_polar_longitudinal_frequency_cm-1": 856, "lines": [{"frequency_cm-1": 51, "symmetry": "Eu (⊥ c)", "relative_intensity": 1, "raman_active": false, "kinetic_energy": "O 97%"}, {"frequency_cm-1": 61, "symmetry": "A1u", "relative_intensity": null, "raman_active": false, "kinetic_energy": "O 100%"}, {"frequency_cm-1": 78, "symmetry": "A2g", "relative_intensity": null, "raman_active": false, "kinetic_energy": "O 100%"}, {"frequency_cm-1": 92, "symmetry": "A2u (∥ c)", "relative_intensity": 0, "raman_active": false, "kinetic_energy": "Sr 88%"}, {"frequency_cm-1": 92, "symmetry": "Eg", "relative_intensity": null, "raman_active": true, "kinetic_energy": "Sr 60%, O 20%, Ta 19%"}, {"frequency_cm-1": 96, "symmetry": "Eu (⊥ c)", "relative_intensity": 22, "raman_active": false, "kinetic_energy": "Sr 76%"}, {"frequency_cm-1": 101, "symmetry": "A1g", "relative_intensity": null, "raman_active": true, "kinetic_energy": "Sr 89%"}, {"frequency_cm-1": 102, "symmetry": "A2u (∥ c)", "relative_intensity": 21, "raman_active": false, "kinetic_energy": "Sr 73%, O 17%"}, {"frequency_cm-1": 102, "symmetry": "Eg", "relative_intensity": null, "raman_active": true, "kinetic_energy": "O 53%, Sr 36%"}, {"frequency_cm-1": 110, "symmetry": "Eu (⊥ c)", "relative_intensity": 20, "raman_active": false, "kinetic_energy": "Sr 88%"}, {"frequency_cm-1": 219, "symmetry": "A1g", "relative_intensity": null, "raman_active": true, "kinetic_energy": "Ta 80%"}, {"frequency_cm-1": 242, "symmetry": "Eu (⊥ c)", "relative_intensity": 41, "raman_active": false, "kinetic_energy": "O 85%"}, {"frequency_cm-1": 244, "symmetry": "Eg", "relative_intensity": null, "raman_active": true, "kinetic_energy": "Ta 64%, O 34%"}, {"frequency_cm-1": 246, "symmetry": "A1u", "relative_intensity": null, "raman_active": false, "kinetic_energy": "O 100%"}, {"frequency_cm-1": 262, "symmetry": "Eu (⊥ c)", "relative_intensity": 83, "raman_active": false, "kinetic_energy": "O 64%, Ta 26%"}, {"frequency_cm-1": 279, "symmetry": "A2u (∥ c)", "relative_intensity": 35, "raman_active": false, "kinetic_energy": "Ta 34%, O 34%, V 27%"}, {"frequency_cm-1": 330, "symmetry": "Eu (⊥ c)", "relative_intensity": 23, "raman_active": false, "kinetic_energy": "V 73%, O 27%"}, {"frequency_cm-1": 331, "symmetry": "A2u (∥ c)", "relative_intensity": 26, "raman_active": false, "kinetic_energy": "V 54%, O 44%"}, {"frequency_cm-1": 376, "symmetry": "Eg", "relative_intensity": null, "raman_active": true, "kinetic_energy": "O 95%"}, {"frequency_cm-1": 410, "symmetry": "Eu (⊥ c)", "relative_intensity": 0, "raman_active": false, "kinetic_energy": "O 96%"}, {"frequency_cm-1": 417, "symmetry": "A1g", "relative_intensity": null, "raman_active": true, "kinetic_energy": "O 91%"}, {"frequency_cm-1": 432, "symmetry": "A2u (∥ c)", "relative_intensity": 0, "raman_active": false, "kinetic_energy": "O 91%"}, {"frequency_cm-1": 594, "symmetry": "Eu (⊥ c)", "relative_intensity": 100, "raman_active": false, "kinetic_energy": "O 99%", "motion": "stretches Ta–O"}, {"frequency_cm-1": 631, "symmetry": "A2u (∥ c)", "relative_intensity": 86, "raman_active": false, "kinetic_energy": "O 97%", "motion": "stretches Ta–O"}, {"frequency_cm-1": 685, "symmetry": "Eg", "relative_intensity": null, "raman_active": true, "kinetic_energy": "O 97%", "motion": "stretches Ta–O and V–O"}, {"frequency_cm-1": 694, "symmetry": "Eu (⊥ c)", "relative_intensity": 58, "raman_active": false, "kinetic_energy": "O 96%", "motion": "stretches Ta–O and V–O"}, {"frequency_cm-1": 775, "symmetry": "A1g", "relative_intensity": null, "raman_active": true, "kinetic_energy": "O 98%", "motion": "stretches Ta–O and V–O"}, {"frequency_cm-1": 847, "symmetry": "A2u (∥ c)", "relative_intensity": 5, "raman_active": false, "kinetic_energy": "O 99%", "motion": "stretches Ta–O"}]}, "ground_state": {"method": "r²SCAN+U", "program": "dft", "energy_above_hull_meV_per_atom": 0, "magnetic_order": "antiferromagnetic"}, "notes_on_the_results": {"notes": ["The second strongest line, at 631 cm⁻¹, is 86% as strong as the strongest, so a small error could make them change places.", "The Born charges, as means over directions and each element's atoms, are 2.61 for Sr, 7.13 for Ta, 0.85 for V and −2.55 for O. A line's dipole needn't follow from the mean Born charges, since their principal values run from −5.53 to −1.59 for O.", "The remaining notes are on the crystal's structure and ground state.", "The lowest calculated mixture of competing phases rests on the fitted energy of V, with which that metal's compounds are usually off by 0.1 eV for each of its atoms, and seldom by over 0.3. Alloys and other metal-rich compounds of V are left out in r²SCAN+U, and one of them might lower the mixture.", "A non-collinear magnetic order, of which none was calculated, is likely to be lower."]}, "run_times": {"this_property": ["r²SCAN+U finite-difference Γ-point phonons with their ground state (30 atoms, 72 k-points, spin-polarised): 15 min on 16 vCPUs (Intel Xeon).", "r²SCAN+U single point with Berry-phase polarisation, 28 runs (30 atoms, 168 k-points, spin-polarised): 29 s to 3.4 min each on 16 vCPUs, summing to 49 min.", "HSE06 single point (30 atoms, 24 k-points, spin-polarised): 50 s on 16 vCPUs (AMD EPYC).", "HSE06 DFPT permittivity and Born charges with their ground state (30 atoms, 24 k-points, further k-points of its own for the field's response, spin-polarised): 11 min on 32 vCPUs (Intel Xeon).", "Together these used 23 vCPU-hours."]}}